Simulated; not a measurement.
{"subject": "Diffusion of one Mo adatom on one layer of pseudomorphic Pd on Ru(0001)", "series": ["Adatoms on one layer of pseudomorphic Pd on Ru(0001), in which the adatom changes", "Mo adatoms on Ru(0001), with a pseudomorphic cap beneath them, in which the cap changes"], "substrate": "The cell has Pd₁₆Ru₄₈ and one adatom, in 10.79 × 10.79 Å at 60°, and is 21.9 Å high. It was cut from the hcp crystal (a = 2.697 Å in r²SCAN+rVV10, and r²SCAN+rVV10's c/a of 1.577), with close-packed rows along x, and its lowest 32 atoms are held. The added element's arrangement is a chosen model, begun on the sites that continue the metal's own stacking, and wasn't compared with others, such as mixed, clustered or misfitted ones. The clean slab was relaxed in each semilocal method, also from one random shake, which found nothing lower by over 0.02 eV. No other reconstruction was tried, whatever the real face does.", "method": {"r²SCAN+rVV10": "Plane-wave PAW in the DFT code, with a cutoff of 450 eV (the middle of a smooth one), 3 × 3 k-points centred on Γ, Gaussian smearing of 0.15 eV extrapolated to zero, and a dipole correction. Spin is collinear, with a free moment. Each site and saddle is converged to 0.03 eV/Å on DFT's own forces, and each saddle's DFT curvature along its path is negative or nearly zero, unless a doubt says otherwise. Forces had an SCF tolerance of 1e-6 eV an atom, which is looser than the default. Each energy had the default, and the program's search for lower electronic states.", "PBEsol": "Converged in the same way at its own lattice constant (-0.2%), with a cutoff of 420 eV. Its points began at r²SCAN+rVV10's, and it had no search of its own for other sites or paths.", "RPBE": "Converged in the same way at its own lattice constant (+1.4%), with a cutoff of 420 eV. Its points began at r²SCAN+rVV10's, and it had no search of its own for other sites or paths.", "search": "The learned potential PET-MAD-S v1.6.0 and then PET-OMat-S v1.0.0, corrected to this case's 16 r²SCAN+rVV10 points, proposed the structures. From 6 unlike places it found 2 sites and traced 1 path between sites, and 4 exchanges with one surface atom, of which DFT followed the lowest if it came within about 0.6 eV of the hops. Every energy here is DFT's, but which sites a saddle joins, and the stability of each point in other directions, rest on that corrected potential. An exchange that DFT didn't follow can still end far below the adatom's lowest site.", "left_out": "The energies have no zero-point or thermal part, and no spin–orbit coupling. The cell is neutral, and the surface has no defects but those named."}, "known_errors": ["No measurement on a strained, capped, alloyed or partly covered metal was compared. Against 87 measured barriers on flat faces, mostly of metals, r²SCAN+rVV10's median error is 26% (0.08 eV), more often too high than too low, which misses our mark of 20%. Between cases that share an adatom or a substrate and differ by over 0.1 eV, it has the right order in 169 of 186 pairs, with a mean error of 47% of the mean difference. The measurements have errors too, and those of different laboratories sometimes differ severalfold. On the 67 that all three have, the median errors are 25% in r²SCAN+rVV10, 26% in PBEsol and 19% in RPBE.", "Against 26 measured adsorption energies of metal atoms, nearly all on metals, r²SCAN+rVV10's median error is 26% (0.53 eV; always guessing the measured median gives 15%), and it binds too strongly in 21. That misses our mark of 10%.", "A harder search from other starts, begun on another potential, was made for 24 random cases of this sort. It changed none of 31 barriers by over 0.03 eV, and 2 more had a value in only one of the searches. Rearranged structures are only met by chance, and it met one over 0.1 eV below the usual search's lowest in 1 of those cases. In one its lowest site was 1.6 eV (20%) higher.", "In 15 random cases on flat metals, two more layers with a finer k-mesh and more vacuum changed barriers by a mean of 0.01 eV (2% of their mean size) and at most 0.03 eV, and adsorption energies by a mean of 0.04 eV (1% or less of their mean size) and at most 0.14 eV. In 1 case the larger cell gave no barrier. In one more the two cells' lowest sites were unlike structures, 2.8 eV apart.", "In 11 random cases on flat metals, a wider cell changed barriers by a mean of 0.01 eV (3% of their mean size) and at most 0.07 eV, and adsorption energies by a mean of 0.04 eV (1% of their mean size) and at most 0.11 eV. In one more the two cells' lowest sites were unlike structures, 1.1 eV apart."], "meanings": "An adsorption energy is from the clean slab and the free atom, and is negative where the atom binds. A barrier for hopping is the highest saddle on the lowest route that was found from the adatom's lowest site to a copy of it, less that site's energy. A structure counts as rearranged, and not as a site, if an atom of the slab has left its place, or if the adatom lies over 2 Å below where it would touch the slab from above (by covalent radii).", "energies_eV": {"barrier for hopping, in the easiest direction": {"r²SCAN+rVV10": 0.06, "PBEsol": 0.13, "RPBE": 0.073}, "adsorption energy": {"r²SCAN+rVV10": -2.853, "PBEsol": -3.44, "RPBE": -2.348}}, "agreement_between_methods": ["The barrier for hopping spans 0.070 eV among these 3 methods, or 80% of their mean size.", "The adsorption energy spans 1.092 eV among these 3 methods, or 38% of their mean size.", "They agree on the sign of each energy that more than one of them gives."], "rates_per_second": {"about": "At 25, 100, 250 and 400 °C, for crossing one copy of that saddle from the site that its barrier counts from, by transition-state theory with no tunnelling or recrossing. Every method takes r²SCAN+rVV10's prefactors, which treat the adatom alone, on a held slab, as a quantum harmonic oscillator. The prefactors haven't been checked against measurements, and an error of 0.1 eV in a barrier changes a rate 49-fold at 25 °C and 5.6-fold at 400 °C.", "hopping, in the easiest direction": {"prefactor": "1.2e12, 1.2e12, 1.3e12, 1.3e12 (from vibrations of 1.8, 1.8 and 3.9 THz at the site, and 2.4 and 4.2 THz across the saddle)", "note": "The barrier is under 3 kT from 25 °C in r²SCAN+rVV10 and RPBE, and from 250 °C in PBEsol. The motion is then no longer by separate hops, and the rate is only a scale.", "r²SCAN+rVV10": "1.2e11, 1.9e11, 3.3e11, 4.4e11", "PBEsol": "7.9e9, 2.2e10, 7.0e10, 1.3e11", "RPBE": "7.3e10, 1.3e11, 2.5e11, 3.6e11", "fastest_over_slowest": "15, 8.8, 4.7, 3.3"}}, "routes_in_r²SCAN+rVV10": {"barrier for hopping, in the easiest direction": "Routes of this height span the whole plane. On the corrected potential one of them has 2 moves, of 1.6 and 1.6 Å, and advances by (2.7, 0.0) Å."}, "sites_and_saddles_in_r²SCAN+rVV10": {"lowest site": {"place": "an hcp hollow (above an atom of the second layer)", "nearest_neighbours_A": "2 Pd at 2.59, 1 Pd at 2.60", "height_over_the_clean_slab's_outermost_atom_A": 2.05, "most_displaced_atom_of_the_slab": "Pd, by 0.03 Å", "adatom's_Bader_charge_e": 0.63, "adatom's_Hirshfeld_moment_muB": 3.78, "cell's_moment_muB": 3.45, "change_in_the_work_function_eV": -0.82, "atoms_around_the_adatom_A": "Mo 0.00 0.00 0.00; Pd -1.36 -0.78 -2.06; Pd 1.37 -0.78 -2.06; Pd 0.00 1.58 -2.06; Pd 0.00 -3.10 -2.02; Pd -2.69 1.56 -2.02; Pd 2.70 1.56 -2.02"}, "saddle of the hop": {"energy_over_the_lowest_site_eV": 0.06, "place": "a bridge", "nearest_neighbours_A": "2 Pd at 2.54, 1 Pd at 3.04", "height_over_the_clean_slab's_outermost_atom_A": 2.09, "most_displaced_atom_of_the_slab": "Pd, by 0.07 Å", "adatom's_Bader_charge_e": 0.61, "adatom's_Hirshfeld_moment_muB": 3.92, "cell's_moment_muB": 3.66, "change_in_the_work_function_eV": -0.8, "adatom's_rough_share_of_the_motion_along_the_path": 0.99, "atoms_around_the_adatom_A": "Mo 0.00 0.00 0.00; Pd 1.37 0.04 -2.13; Pd -1.38 0.04 -2.13; Pd 0.00 -2.27 -2.02; Pd 0.00 2.35 -2.02; Pd 2.70 -2.30 -2.07; Pd -2.70 -2.30 -2.07; Pd 2.70 2.38 -2.07; Pd -2.70 2.38 -2.07"}, "other site 1": {"energy_over_the_lowest_site_eV": 0.012, "place": "an fcc hollow (above no atom of the second layer)", "nearest_neighbours_A": "3 Pd at 2.61", "height_over_the_clean_slab's_outermost_atom_A": 2.09, "most_displaced_atom_of_the_slab": "Pd, by 0.03 Å", "adatom's_Bader_charge_e": 0.62, "adatom's_Hirshfeld_moment_muB": 3.86, "cell's_moment_muB": 3.54, "change_in_the_work_function_eV": -0.83, "atoms_around_the_adatom_A": "Mo 0.00 0.00 0.00; Pd 1.36 0.78 -2.09; Pd 0.00 -1.57 -2.09; Pd -1.35 0.78 -2.09; Pd -2.69 -1.56 -2.06; Pd 0.00 3.11 -2.06; Pd 2.69 -1.56 -2.06"}}, "clean_surface": {"work_function_eV": {"r²SCAN+rVV10": 5.1, "PBEsol": 5.16, "RPBE": 4.85}, "top_layer's_d_band_centre_from_the_Fermi_level_eV": {"r²SCAN+rVV10": {"Pd": -2.31}}}, "free_atom": {"moment_muB": {"r²SCAN+rVV10": 6.0, "PBEsol": 6.0, "RPBE": 6.0}}, "notes_on_the_results": {"doubts": ["The methods give the adatom unlike spins at its lowest site, with 3.8 μB in r²SCAN+rVV10, 2.7 μB in PBEsol and 3.5 μB in RPBE."]}, "run_times": ["r²SCAN+rVV10 relaxation of a bulk metal in the DFT code (2 atoms): 12 s on 8 vCPUs (AMD EPYC).", "r²SCAN+rVV10 relaxation of a clean slab (64 atoms): 347 s on 16 vCPUs (AMD EPYC).", "search for sites and paths on the learned potential PET-MAD-S v1.6.0 (65 atoms): 195 s on 8 vCPUs (AMD EPYC).", "r²SCAN+rVV10 single points that steer the search in the DFT code, 6 runs (65 atoms): 147 to 384 s each on 16 vCPUs (AMD EPYC, Intel Xeon).", "search for sites and paths on the learned potential PET-OMat-S v1.0.0, corrected to the DFT points so far, 3 runs (65 atoms): 54 to 126 s each on 8 vCPUs (AMD EPYC, Intel Xeon).", "r²SCAN+rVV10 points that settle a minimum, and its search for lower states, in the DFT code, 2 runs (65 atoms): 265 to 630 s each on 16 vCPUs (AMD EPYC, Intel Xeon).", "r²SCAN+rVV10 points that settle a saddle, and its search for lower states, in the DFT code (65 atoms): 494 s on 16 vCPUs (AMD EPYC).", "r²SCAN+rVV10 single point of a clean slab, with the search for lower states, in the DFT code (64 atoms): 440 s on 16 vCPUs (AMD EPYC).", "r²SCAN+rVV10 states of a free atom in the DFT code (1 atoms): 25 s on 8 vCPUs (AMD EPYC).", "r²SCAN+rVV10 single points for the adatom's vibrations in the DFT code, 2 runs (65 atoms): 481 to 749 s each on 16 vCPUs (AMD EPYC, Intel Xeon).", "PBEsol relaxation of a bulk metal in the DFT code (2 atoms): 8 s on 8 vCPUs (AMD EPYC).", "PBEsol relaxation of a clean slab, 2 runs (64 atoms): 16 to 189 s each on 16 vCPUs (AMD EPYC).", "PBEsol single point of a clean slab, with the search for lower states, in the DFT code (64 atoms): 183 s on 16 vCPUs (AMD EPYC).", "PBEsol states of a free atom in the DFT code (1 atoms): 10 s on 8 vCPUs (AMD EPYC).", "PBEsol points that settle a minimum, and its search for lower states, in the DFT code, 2 runs (65 atoms): 480 to 486 s each on 16 vCPUs (Intel Xeon).", "PBEsol points that settle a saddle, and its search for lower states, in the DFT code (65 atoms): 468 s on 16 vCPUs (AMD EPYC).", "RPBE relaxation of a bulk metal in the DFT code (2 atoms): 8 s on 8 vCPUs (AMD EPYC).", "RPBE relaxation of a clean slab, 2 runs (64 atoms): 16 to 186 s each on 16 vCPUs (AMD EPYC).", "RPBE single point of a clean slab, with the search for lower states, in the DFT code (64 atoms): 192 s on 16 vCPUs (AMD EPYC).", "RPBE states of a free atom in the DFT code (1 atoms): 9 s on 8 vCPUs (AMD EPYC).", "RPBE points that settle a minimum, and its search for lower states, in the DFT code, 2 runs (65 atoms): 451 to 476 s each on 16 vCPUs (Intel Xeon).", "RPBE points that settle a saddle, and its search for lower states, in the DFT code (65 atoms): 491 s on 16 vCPUs (Intel Xeon)."]}